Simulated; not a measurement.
{"material": "amorphous Ba₀.₉Lu₀.₁O₁.₀₅ on 4H-SiC", "family": "amorphous insulators on GaN and silicon carbide", "design": {"channel": "4H-SiC", "host": "Ba", "guest": "Lu", "share": 0.1, "nitrogen": 0}, "what": "one cell of amorphous Ba₀.₉Lu₀.₁O₁.₀₅", "formula": "Ba40Lu4O46", "method": "Quenched from the melt with the learned potential PET-MAD, which also gave the vibrations, and relaxed with its cell in r²SCAN (our DFT code). The gap with vibrations is from one snapshot, so its difference from the gap at rest is noisy. A gap is at Γ. It passes over one filled level for every 20 anions, and up to as many empty ones that are spread over fewer than ten atoms. Our DFT code is version 0.2.0, and VASP is version 6.6.1, in our patched build r10. PET-MAD gives forces in two ways, as the gradient of its energy and by a quicker direct prediction, which needn't agree with it. This cell was quenched with the gradient, and the glasses in the method's own check against measurements with the direct forces. The optical permittivity is from r²SCAN in VASP.", "check_against_measurements": {"summary": "Barriers for holes were compared with 18 photoemission values from three groups, mostly of simple oxides on GaN. A change of insulator within one group's values was 0.63 eV off, against 1.03 eV for predicting no change, but among the metal oxides alone it was hardly better than predicting no change. Barriers for electrons failed the same check (1.6 eV off, no better than no change), and oxynitrides, the interface's own dipole and the other properties are unchecked.", "properties": {"barrier for holes": {"bar": "missed, with an error in a change of 0.63 eV, where 0.5 was allowed and predicting no change gives 1.03", "least_change_taken_as_resolved": "0.65 eV"}}, "failed": {"barrier for electrons": "an error in a change of 1.63 eV, against a bar of 0.50 and 1.60 for predicting no change"}}, "known_limit": "Against 12 measured cases on GaN and SiC, ten of this method's conduction edges were within about 0.8 eV, as often high as low. MgO's was about 3 eV too low, and that of an oxide of Al and Ti 1.5 eV too high. So a change in the barrier for electrons between insulators was no better than predicting none.", "caveats": ["By our own rule, a cell is partly crystallised if its cations' strongest Bragg peak is over half a perfect crystal's. Glassy ones have 0.15 to 0.4 of it, and some lie between.", "The hybrid's gaps of these glasses can miss those of real films by about 2 eV either way. Silica's is 9.9 eV against a measured 8.9 (Afanas'ev and Stesmans, 2000), and MgO's barriers on GaN are 2.3 eV for holes and 0.1 for electrons, against a measured 1.2 and 2.8 (Supardan and colleagues, 2019)."], "quench_ps": 13.8, "partly_crystallised": false, "density_g_cm3": 5.682, "optical_permittivity_zz": 3.748, "gap_ev": {"r2scan": 2.806, "hse06": 3.696, "dielectric_dependent_pbe0": 4.558, "dielectric_dependent_pbe0_with_vibrations": 4.271}, "cations": {"Ba": {"anions_around": 4.85, "median_bond_angstrom": 2.666}, "Lu": {"anions_around": 4.75, "median_bond_angstrom": 2.155}}, "largest_force_left_ev_angstrom": 0.05, "structure_from_learned_potential": {"lattice_angstrom": [[12.751, 0.0, 0.0], [0.0, 12.751, 0.0], [0.0, 0.0, 12.751]], "sites_fractional": [["Ba", 0.2601, 0.1615, 0.0647], ["Ba", 0.4191, 0.3625, 0.574], ["Ba", 0.221, 0.1562, 0.4998], ["O", 0.67, 0.4873, 0.7749], ["Ba", 0.987, 0.1409, 0.9551], ["Ba", 0.4559, 0.8781, 0.8127], ["O", 0.0749, 0.5198, 0.8692], ["O", 0.2646, 0.1727, 0.2894], ["Ba", 0.244, 0.8108, 0.5287], ["Ba", 0.7505, 0.8831, 0.9176], ["Ba", 0.9263, 0.7385, 0.6505], ["Ba", 0.4875, 0.6152, 0.4011], ["O", 0.2565, 0.872, 0.3431], ["O", 0.0265, 0.365, 0.2563], ["Ba", 0.6668, 0.4051, 0.3102], ["Ba", 0.7987, 0.6098, 0.093], ["O", 0.6146, 0.5988, 0.0109], ["Ba", 0.4169, 0.6347, 0.7212], ["O", 0.5877, 0.0175, 0.7185], ["O", 0.332, 0.0217, 0.9268], ["O", 0.5851, 0.4293, 0.4881], ["Lu", 0.6719, 0.625, 0.8576], ["Ba", 0.0293, 0.7172, 0.9003], ["Ba", 0.262, 0.8619, 0.0304], ["O", 0.4556, 0.3997, 0.2736], ["Ba", 0.1924, 0.3083, 0.7775], ["Ba", 0.2138, 0.0137, 0.7616], ["O", 0.8643, 0.0815, 0.1313], ["O", 0.9623, 0.4742, 0.6153], ["Ba", 0.8942, 0.446, 0.8198], ["O", 0.7912, 0.2052, 0.672], ["Ba", 0.9182, 0.212, 0.2946], ["Ba", 0.4677, 0.2015, 0.2921], ["O", 0.2831, 0.7518, 0.8554], ["Ba", 0.65, 0.8455, 0.5907], ["O", 0.782, 0.5683, 0.2845], ["O", 0.1007, 0.753, 0.0772], ["Ba", 0.0574, 0.4142, 0.0636], ["O", 0.5982, 0.7383, 0.7637], ["O", 0.2434, 0.5027, 0.1194], ["O", 0.148, 0.2683, 0.9666], ["O", 0.0203, 0.1094, 0.4477], ["Ba", 0.4429, 0.9368, 0.3744], ["Ba", 0.4415, 0.5102, 0.1201], ["O", 0.3534, 0.454, 0.7665], ["O", 0.366, 0.9497, 0.6202], ["O", 0.9379, 0.898, 0.3202], ["Lu", 0.4549, 0.0972, 0.6396], ["Lu", 0.9634, 0.9551, 0.4687], ["Ba", 0.1624, 0.5258, 0.576], ["O", 0.926, 0.8603, 0.8123], ["Ba", 0.6748, 0.2217, 0.5144], ["Ba", 0.9086, 0.0294, 0.7116], ["O", 0.4665, 0.138, 0.4807], ["O", 0.5254, 0.0049, 0.2081], ["O", 0.829, 0.3316, 0.4394], ["O", 0.0679, 0.1494, 0.7457], ["O", 0.6878, 0.2051, 0.2665], ["O", 0.6039, 0.2117, 0.918], ["Ba", 0.7425, 0.4973, 0.5865], ["Ba", 0.7827, 0.7517, 0.3605], ["O", 0.1347, 0.5685, 0.3917], ["O", 0.3148, 0.1728, 0.6851], ["Ba", 0.5077, 0.0645, 0.0166], ["Ba", 0.1439, 0.014, 0.279], ["Ba", 0.5285, 0.3687, 0.8365], ["Ba", 0.9609, 0.2743, 0.5827], ["O", 0.5511, 0.2399, 0.6832], ["Ba", 0.9538, 0.8947, 0.127], ["O", 0.5566, 0.8899, 0.9782], ["O", 0.7733, 0.6863, 0.5481], ["O", 0.0598, 0.8695, 0.5698], ["Ba", 0.5642, 0.7864, 0.1431], ["O", 0.7902, 0.0721, 0.8759], ["O", 0.1309, 0.0187, 0.0802], ["Ba", 0.209, 0.6788, 0.2445], ["O", 0.2131, 0.3469, 0.5228], ["O", 0.8333, 0.6366, 0.8851], ["Ba", 0.7489, 0.2255, 0.052], ["O", 0.4149, 0.6704, 0.2219], ["Ba", 0.9462, 0.4966, 0.3822], ["O", 0.589, 0.8039, 0.3906], ["Ba", 0.7218, 0.0132, 0.2546], ["O", 0.8223, 0.9345, 0.5452], ["O", 0.355, 0.6329, 0.5454], ["Ba", 0.2501, 0.5611, 0.925], ["O", 0.7707, 0.8023, 0.1235], ["Lu", 0.6743, 0.1472, 0.7799], ["Ba", 0.2215, 0.3887, 0.3065], ["O", 0.8948, 0.3271, 0.9819]]}, "structure_after_r2scan": {"lattice_angstrom": [[12.822, 0.291, 0.792], [0.291, 12.362, -0.194], [0.792, -0.194, 12.836]], "sites_fractional": [["Ba", 0.2892, 0.19, 0.056], ["Ba", 0.4163, 0.3548, 0.5683], ["Ba", 0.2253, 0.1462, 0.5321], ["O", 0.6829, 0.4914, 0.8022], ["Ba", 0.0085, 0.0961, 0.9855], ["Ba", 0.4678, 0.8681, 0.8039], ["O", 0.0799, 0.511, 0.8834], ["O", 0.2866, 0.1796, 0.2659], ["Ba", 0.2071, 0.8539, 0.5749], ["Ba", 0.798, 0.8761, 0.9465], ["Ba", 0.9037, 0.7008, 0.6526], ["Ba", 0.4397, 0.6274, 0.3958], ["O", 0.2439, 0.9097, 0.3943], ["O", 0.0317, 0.3503, 0.2558], ["Ba", 0.6581, 0.4174, 0.3424], ["Ba", 0.7998, 0.5745, 0.0754], ["O", 0.6143, 0.5955, 0.0275], ["Ba", 0.4038, 0.6328, 0.6887], ["O", 0.5948, 0.0129, 0.7084], ["O", 0.371, 0.0144, 0.94], ["O", 0.5307, 0.5113, 0.5283], ["Lu", 0.6545, 0.6551, 0.8688], ["Ba", 0.0867, 0.7317, 0.877], ["Ba", 0.2826, 0.8492, 0.0428], ["O", 0.458, 0.4218, 0.3005], ["Ba", 0.1783, 0.3333, 0.7712], ["Ba", 0.2332, 0.0474, 0.8076], ["O", 0.8688, 0.0694, 0.1319], ["O", 0.9513, 0.4906, 0.6206], ["Ba", 0.8833, 0.4604, 0.8227], ["O", 0.8053, 0.1805, 0.6715], ["Ba", 0.8975, 0.2156, 0.2854], ["Ba", 0.4768, 0.2079, 0.2895], ["O", 0.2907, 0.7531, 0.8538], ["Ba", 0.6425, 0.839, 0.5663], ["O", 0.7856, 0.5502, 0.2656], ["O", 0.1272, 0.7238, 0.0641], ["Ba", 0.0531, 0.3929, 0.0572], ["O", 0.589, 0.7016, 0.7274], ["O", 0.2892, 0.4068, 0.0792], ["O", 0.1513, 0.2313, 0.9411], ["O", 0.9873, 0.1025, 0.4305], ["Ba", 0.437, 0.9439, 0.3792], ["Ba", 0.4495, 0.5021, 0.1275], ["O", 0.3444, 0.4598, 0.7621], ["O", 0.3691, 0.9591, 0.6382], ["O", 0.9907, 0.8492, 0.3206], ["Lu", 0.4658, 0.1004, 0.6419], ["Lu", 0.9349, 0.9444, 0.4526], ["Ba", 0.1505, 0.5296, 0.5654], ["O", 0.0036, 0.9189, 0.88], ["Ba", 0.7016, 0.1714, 0.5119], ["Ba", 0.9381, 0.03, 0.7272], ["O", 0.4835, 0.134, 0.48], ["O", 0.5327, 0.0009, 0.1946], ["O", 0.8066, 0.3397, 0.452], ["O", 0.0889, 0.1514, 0.6912], ["O", 0.6855, 0.2234, 0.2579], ["O", 0.5896, 0.2218, 0.9233], ["Ba", 0.7001, 0.5163, 0.6059], ["Ba", 0.7745, 0.7429, 0.3339], ["O", 0.1226, 0.5638, 0.384], ["O", 0.3276, 0.1915, 0.6965], ["Ba", 0.5468, 0.0342, 0.9996], ["Ba", 0.15, 0.0455, 0.2869], ["Ba", 0.5204, 0.378, 0.8323], ["Ba", 0.955, 0.2759, 0.5683], ["O", 0.5662, 0.2413, 0.6779], ["Ba", 0.9792, 0.8676, 0.1334], ["O", 0.5972, 0.8253, 0.944], ["O", 0.7863, 0.6865, 0.5242], ["O", 0.9893, 0.8747, 0.5863], ["Ba", 0.5627, 0.775, 0.1414], ["O", 0.767, 0.0665, 0.8855], ["O", 0.1414, 0.0034, 0.0938], ["Ba", 0.1778, 0.7256, 0.291], ["O", 0.2192, 0.3432, 0.5192], ["O", 0.8192, 0.6768, 0.8564], ["Ba", 0.7446, 0.2262, 0.0426], ["O", 0.3777, 0.6891, 0.1972], ["Ba", 0.9347, 0.5016, 0.3842], ["O", 0.5714, 0.7887, 0.3809], ["Ba", 0.7159, 0.0073, 0.2525], ["O", 0.7716, 0.964, 0.4477], ["O", 0.2919, 0.6733, 0.5429], ["Ba", 0.2548, 0.5525, 0.9501], ["O", 0.7773, 0.8016, 0.1368], ["Lu", 0.673, 0.1422, 0.7778], ["Ba", 0.221, 0.3825, 0.2987], ["O", 0.8708, 0.3701, 0.008]]}, "run_times": ["r²SCAN and HSE06 on the channel's crystal in our DFT code (8 atoms): 8 s on 16 vCPUs (Intel Xeon).", "melt and quench of the insulator on the channel with PET-MAD, 10 runs (264 atoms): 1,181 to 5,324 s each on 16 vCPUs (AMD EPYC).", "r²SCAN relaxation of the stack in our DFT code, 10 runs (360 atoms): 387 to 1,243 s each on 16 vCPUs (AMD EPYC, Intel Xeon).", "melt, quench and vibrations of the glass with PET-MAD, on its energy's gradient, 6 runs (90 atoms): 2,206 to 3,246 s each on 4 vCPUs (AMD EPYC).", "r²SCAN relaxation of the glass in our DFT code, 6 runs (90 atoms): 329 to 1,284 s each on 16 vCPUs (AMD EPYC, Intel Xeon).", "levels of the glass in our DFT code, once with HSE06 and twice with dielectric-dependent PBE0, 6 runs (90 atoms): 403 to 1,013 s each on 16 vCPUs (AMD EPYC, Intel Xeon)."]}